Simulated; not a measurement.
{"formula": "Tb3CuSnS7", "space_group": "P6_3", "property": "point defect", "of": {"defect": "S vacancy", "site": ["S", "6c", 0.0829, 0.5615, 0.2555]}, "method": {"name": "DD-RSH-CAM supercell at one k-point, with the atoms held where r²SCAN left them after a search in PBEsol, and corrected for its size", "program": "VASP 6.6.1, with our DFT code for the band gap and the permittivities, and pydefect 0.10.1 for the correction", "known_error": "Seven anion vacancies' levels were 0.2 eV from measured ones on average."}, "notes": ["Only the nearest neighbours are listed, so longer bonds may be left out.", "The remaining notes are on the crystal's structure and ground state.", "Tb is calculated as trivalent, with its 4f electrons held in the core, so their moment and levels are left out. Its PAW file is pslibrary's, regenerated with an added f projector that was set by agreement with VASP.", "r²SCAN puts Cu's and Ag's filled d levels too high, so such a compound's gap is typically 0.6 to 1.1 eV too narrow, and can close.", "The ground state's values with spin–orbit coupling are our DFT code's without it, plus the changes that VASP finds in r²SCAN, since our DFT code can't add it with our PAW files that hold 4f electrons in the core."], "caution": "Some of these results are doubtful; see the notes after them.", "values": {"host_band_gap_eV": 2.96, "stable_charges": [2, 0], "further_charges_may_be_stable": true, "transition_levels": [{"charges": "+2/0", "above_valence_band_eV": 1.17, "below_conduction_band_eV": 1.79}]}, "structure": {"cell": {"a": 9.756, "c": 6.251}, "sites": [["Tb", "6c", 0.1522, 0.3601, 0], ["Cu", "2a", 0, 0, 0.1122], ["Sn", "2b", "1/3", "2/3", 0.4342], ["S", "2b", "1/3", "2/3", 0.815], ["S", "6c", 0.0829, 0.5615, 0.2555], ["S", "6c", 0.1152, 0.2604, 0.5802]], "relaxed_in": "r²SCAN", "starting_structure": "a calculated one from the Materials Project"}, "ground_state": {"method": "r²SCAN", "program": "our DFT code", "energy_above_hull_meV_per_atom": 1, "magnetic_order_without_4f_moments": "none"}, "notes_on_the_results": {"notes": ["Charges from +2 to 0 were calculated, in a supercell of 48 atoms whose images lie 9.8 Å apart. There, at one mean-value k-point, away from Γ, VASP relaxed eight defect structures with PBEsol, and then, with r²SCAN, the best at each charge that the defect held. A relaxation stops, often at its first step in the second functional, once it is predicted to gain under 4 meV more in the first or 8 meV in the second, and that gain is counted. One that runs out of steps may have up to 50 meV left. The size correction (after Kumagai and Oba) uses a static permittivity of 14.5 to 15.6 by axis. Of three sites it is on the one that is lowest at a charge of +2, by 0.59 and 0.90 eV in PBEsol. Its other charges were started only there, and on another site its levels may differ.", "VASP then ran DD-RSH-CAM on three of the defect's structures and on the perfect cell, with the atoms held. Those are the states that were stable in r²SCAN or might become so, and the hybrid hasn't tested any other charge. The valence-band top is the perfect cell's highest level, moved by r²SCAN's step from its k-point to the true top, and the gap of 3.0 eV is DD-RSH-CAM's by our DFT code. These values leave out spin–orbit coupling, which hardly changes the ground state's gap. The 4f electrons of Tb are held in the core, so any band edge, level or trapping that they would bring is left out. DD-RSH-CAM's share of exact exchange falls from 100% at short range to 14% at long range, which is the inverse of the crystal's electronic permittivity, and is half way between at 0.4 Å. In our tests DD-RSH-CAM gives Cu₂O its measured gap, but makes those of CuCl, CuBr and CuI 0.5 to 0.8 eV too wide.", "As the Fermi level rises through the gap, the defect's charge seems to go from +2 to 0. (+2/0) lies 1.17 eV above the valence-band top and 1.79 eV below the conduction-band bottom. It takes more than one electron at once (negative U), and there the charge +1 lies 0.40 eV higher. No negative state was found to be stable in the gap.", "Counting from the valence-band top, the study from r²SCAN's energies, in HSE06's gap of 2.6 eV, has (+2/0) at 0.75 eV. That puts (+2/0) 1.81 eV below HSE06's conduction-band bottom.", "At a charge of +2, one Sn atom nearby moves 1.0 Å away from the site, and then has 4 S at 2.35 to 2.53 Å. At a charge of 0, its nearest Sn (at first 2.40 Å away) moves about 0.55 Å inwards, and its 2 nearest Tb (at first 2.86 to 2.90 Å away) move about 0.1 Å outwards.", "No run was made at a negative charge, since the search stops where PBEsol shows no level of the defect's own for more electrons, so such a state isn't ruled out.", "The study in r²SCAN has these doubts, which the hybrid hasn't tested. A separate search, for the crystal's doping limits, found this defect lower, with a formation energy at the valence-band top of 5.42 eV at a charge of −2, though perhaps on another site. So a stable charge or a level may be missing or wrong here."]}, "run_times": {"this_property": ["Our DFT code, r²SCAN DFPT permittivity and Born charges with their ground state (24 atoms, 45 k-points, 288-point k-mesh for the field's response in a reduced basis): 8.8 min on 16 vCPUs (AMD EPYC).", "Our DFT code, RPA@r²SCAN dielectric matrix at one q-point with its ground state (24 atoms, 2 k-points, 2,149 empty bands, 100 eV screening cutoff): 1.7 min on 16 vCPUs (AMD EPYC).", "Our DFT code, DD-RSH-CAM single point (24 atoms, 36 k-points): 3.9 min on 16 vCPUs (AMD EPYC).", "Our DFT code, DD-RSH-CAM's screened stand-in single point with band energies (24 atoms, 36 k-points, bands at 1 k-point): 5.5 min on 16 vCPUs (AMD EPYC).", "Our DFT code, r²SCAN single point (24 atoms, 36 k-points): 23 s on 4 vCPUs (AMD EPYC).", "Our DFT code, HSE06 single point with band energies (24 atoms, 36 k-points, bands at 1 k-point): 4.8 min on 16 vCPUs (AMD EPYC).", "Our DFT code, r²SCAN single point with band energies (24 atoms, 45 k-points, bands at 4 k-points): 35 s on 4 vCPUs (AMD EPYC).", "Our DFT code, r²SCAN DFPT Γ-point phonons, permittivity and Born charges with their ground state (24 atoms, 45 k-points, 288-point k-mesh for the field's response in a reduced basis): 32 min on 16 vCPUs (AMD EPYC).", "pydefect, finite-size charge corrections, 10 runs: 2 to 3 s each on 4 vCPUs, summing to 27 s.", "Its runs, timed or not, include those on the perfect crystal, and the semilocal search for the defect's structures."]}}